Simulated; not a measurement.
{"formula": "Gd2FeSbO7", "space_group": "Imma", "property": "effective masses", "method": {"name": "r²SCAN+U without spin–orbit coupling or phonons, as the bare bands' conductivity masses, averaged over each edge's carriers at 300 K", "program": "The DFT code and BoltzTraP2 26.3.1"}, "notes": ["A carrier's mass is the harmonic mean over directions.", "The distance to the next band is the least at one k-point, among the states within 0.1 eV of the edge.", "The masses are averaged over magnetic domains.", "The moments are held in their order, which a real crystal may have lost at 300 K. Another order, even of nearly the same energy, can halve or double a heavy mass.", "These masses can depend strongly on the U, and with the same U two codes differed by a quarter in one of our tests. Real carriers in such a crystal may hop as small polarons, which are left out.", "Coordinates of k are in the reciprocal axes of the conventional cell.", "The remaining notes are on the crystal's structure and ground state.", "In our tests on oxides, the gap in r²SCAN with a U missed measured ones by 0.5 eV on average, and was about as often too wide as too narrow.", "r²SCAN+U can choose the wrong magnetic order, or give one to a crystal that really has none."], "caution": "Some of these results are doubtful; see the notes after them.", "values": {"electron_mass_mₑ": 3.6, "electron_masses_by_direction_mₑ": {"along c": 3.1, "along b": 3.9, "along a": 4.1}, "electron_density_of_states_mass_mₑ": 2.6, "effective_density_of_conduction_states_at_300_K_per_cm3": 1e+20, "conduction_bottom_at": "Γ", "distance_to_the_next_conduction_band_of_its_spin_eV": 0.26, "hole_mass_mₑ": 2.7, "hole_masses_by_direction_mₑ": {"along a": 1.6, "along b": 3.0, "along c": 6.6}, "hole_density_of_states_mass_mₑ": 5.0, "effective_density_of_valence_states_at_300_K_per_cm3": 2.8e+20, "valence_top_at": "zone-boundary point k = (0.5, 0.5, 0)", "distance_to_the_next_valence_band_of_its_spin_eV": 0.49}, "structure": {"cell": {"a": 7.253, "b": 7.364, "c": 10.297}, "sites": [["Gd", "4a", 0, 0, 0], ["Gd", "4c", 0.25, 0.25, 0.25], ["Fe", "4d", 0.25, 0.25, 0.75], ["Sb", "4b", 0, 0, 0.5], ["O", "4e", 0, 0.25, 0.1265], ["O", "4e", 0, 0.25, 0.4234], ["O", "4e", 0, 0.25, 0.8356], ["O", "16j", 0.2016, 0.0374, 0.6253]], "relaxed_in": "r²SCAN+U (U = 2.5 eV on Fe)", "starting_structure": "a calculated one from the Materials Project"}, "ground_state": {"method": "r²SCAN+U", "program": "dft", "energy_above_hull_meV_per_atom": 0, "magnetic_order": "antiferromagnetic", "kind_of_order_is_decided_in_this_method": false}, "notes_on_the_results": {"notes": ["The remaining notes are on the crystal's structure and ground state.", "The magnetic order is undecided, since the lowest states are too close to rank with confidence."], "on_the_method": {"known_error": "We have no test on magnets or on bands as narrow as its electrons', whose masses depend strongly on the functional and the U, and whose real carriers often hop as small polarons."}}, "run_times": {"this_property": ["r²SCAN+U single point with band energies, 6 runs (22 atoms, 5×5×5 k-mesh, spin-polarised): from 14 s (bands at 1 k-point) to 2.5 min (bands at 320 k-points) on 16 vCPUs, summing to 5.9 min.", "BoltzTraP2, band interpolation and Boltzmann transport (22 atoms, 8 bands, 631 irreducible k-points): 12 s on 4 vCPUs (AMD EPYC).", "Together these used 95 vCPU-minutes."]}}